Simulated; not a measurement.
{"formula": "BaNbAsO6", "space_group": "P312", "property": "band gap under pressure", "method": {"name": "r²SCAN, from cells of slightly less and more volume with the shape and atoms relaxed, at 0 K", "program": "dft", "known_error": "In our tests of r²SCAN on nine mostly stiff crystals without moments, the gap's dE/d ln V was on average 1.0 eV from the measured one and its dE/dP 7 meV per GPa, though a soft crystal's error per GPa can be many times that."}, "notes": ["The remaining notes are on the crystal's structure and ground state.", "The gap in r²SCAN is typically 20 to 30% too narrow, by our tests."], "caution": "Some of these results are doubtful; see the notes after them.", "structure": {"cell": {"a": 5.168, "c": 5.723}, "sites": [["Ba", "1a", 0, 0, 0], ["Nb", "1d", "1/3", "2/3", 0.5], ["As", "1f", "2/3", "1/3", 0.5], ["O", "6l", 0.4022, 0.021, 0.3136]], "relaxed_in": "r²SCAN", "starting_structure": "a calculated one from the Alexandria database"}, "values": {"gap_slope_with_pressure_meV_per_GPa": 4.2, "gap_slope_with_log_volume_eV": -0.4, "least_direct_gap_slope_with_log_volume_eV": -0.4, "hydrostatic_bulk_modulus_GPa": 95.4}, "ground_state": {"method": "r²SCAN", "program": "dft", "energy_above_hull_meV_per_atom": 74, "band_gap_eV": 2.63, "magnetic_order": "none"}, "notes_on_the_results": {"notes": ["With 2% less and more volume (steps of 0.02 in ln V), and the shape and atoms relaxed, the pressure changes by +2.00 and −1.82 GPa, which is a bulk modulus of 95.4 GPa. Each 1% of volume changes a by 0.18% and c by 0.64%.", "The r²SCAN gap changes by +7 meV when squeezed and by −9 meV when stretched, so dE/d ln V is −0.40 eV and dE/dP is 4.2 meV per GPa.", "The gap stays direct, so the least direct gap has nearly the same slope.", "A slope of under 1 eV in the volume is within the method's error, so even its sign is unsure.", "The remaining notes are on the crystal's structure and ground state.", "The crystal lies 74 meV per atom above another structure of this formula, one built by analogy with a form of BaVAsO₆, in space group P2_1/c."]}, "run_times": {"this_property": ["r²SCAN relaxation in a fixed cell, 5 runs (9 atoms, 7×7×7 k-mesh): from 5 s (2 steps) to 21 s (4 steps) on 16 vCPUs, summing to 58 s.", "r²SCAN single point with band energies, 3 runs (9 atoms, 81 k-points, bands at 38 k-points): 9 to 13 s each on 4 vCPUs (Intel Xeon), summing to 32 s.", "Together these used 18 vCPU-minutes."]}}